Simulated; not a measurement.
{"material": "amorphous SiO₂/largely crystalline HfO₂ with an oxide layer of 50% Be and 50% Nb", "family": "dipole layers between amorphous silica and largely crystalline hafnia", "design": {"dopant": "Nb", "codopant": "Be", "share": 50}, "added_cations_1e14_per_cm2": {"Be": 3.63, "Nb": 3.63}, "method": "Learned potentials made this structure. NEP89 quenched the two films, and PET-MAD relaxed them, and then, with every mass set to 25 u, melted the middle of the stack at 5000 K, held it at 3200 K for 4.5 ps, cooled it to 1400 K in 9 ps and then to 100 K, and relaxed it. r²SCAN at 500 eV (PAW, Γ point, dipole correction) then relaxed it for up to 12 steps, towards 0.12 eV/Å. Atoms tagged 0 stayed where the potentials put them, and those tagged 2 moved as one body. The undoped stacks' and crystalline oxides' values were calculated beforehand in the DFT code, with the same PAW files. A threshold shift is the vacuum step of a blank, which is the same stack with a layer of HfO₂, less this stack's.", "check_against_measurements": "This method missed its check: for six elements, differences between mean shifts were 0.32 V off, where 0.25 was allowed and predicting no change gives 0.44. That supports a large change's direction, and not its size. The other quantities are unchecked. No measured shift was compared for Be. No measured shift was compared for Nb.", "limits": "There is no silicon channel, gate metal or fixed charge, and the layer was put at the interface by hand. The potentials have no explicit long-range electrostatics. PET-MAD's energies favour large dipoles more than r²SCAN's do, so it probably exaggerates differences between layers. The slab's free faces can set its gap. The melt's height is fixed by an assumed volume for each oxide, which the added thickness mostly repeats.", "note": "This is one small glass. Its step scatters from glass to glass by 0.6 to 1.2 V, depending on the layer, so only the mean of many is a prediction. A state's shares are as the DFT code divides it among the atoms, and another division would give other shares.", "zero_of_the_shifts": "The blank only adds HfO₂ to HfO₂, which should shift nothing, yet its vacuum step lies 0.26 ± 0.05 V from that of the stack with no layer, for an unknown cause. So the zero of these shifts is unsure by about that much, and those from the blank were mostly more negative than the measured ones. This layer's mean shift is negative from the blank and positive from the stack with no layer, so the calculation doesn't show which way it moves a threshold.", "threshold_shift_of_all_cells_V": {"mean": -0.103, "standard_error": 0.074, "cells": 126, "mean_from_the_stack_with_no_layer": 0.166}, "r2SCAN": {"vacuum_step_hafnia_less_silica_eV": -2.116, "slab_gap_eV": 2.747, "highest_filled_state_shares": {"Si": 0.05, "O": 0.94, "Hf": 0.0, "Nb": 0.0, "Be": 0.01}, "lowest_empty_state_shares": {"Si": 0.0, "O": 0.3, "Hf": 0.04, "Nb": 0.65, "Be": 0.0}, "threshold_shift_V": 1.495, "largest_force_left_eV_per_angstrom": 0.083, "dopants": {"Be": {"effective_coordination_number": 3.25, "oxygen_bond_angstrom": 1.598, "share_of_its_oxygens_on_Si": 0.29, "share_of_its_oxygens_on_Hf": 0.71}, "Nb": {"effective_coordination_number": 4.67, "oxygen_bond_angstrom": 1.932, "share_of_its_oxygens_on_Si": 0.31, "share_of_its_oxygens_on_Hf": 0.62}}, "Si_O_Si_bridges": 41, "oxygens_on_one_Si": 14, "O_O_bonds": 0}, "structure_from_the_learned_potentials": {"cell_angstrom": [10.5, 10.5, 29.0], "elements": "Si O O Si Si O O O O Si O O O Si O Si O Si O O O O Si O Si Si Si Si O O Si O O O Si Si Si Si O O O O Si O O O Si O O O O O O O O Si O O O O O O O O O Si O Si O Si O Si O O O Hf O O Hf O Hf Hf Hf O O Hf Hf O Hf O O O Hf O Hf O O O O O Hf Hf O O Hf O Hf O O O O O O Hf Hf O O Hf O O O O O Hf O Hf O O O Hf O Hf O O O Hf Hf O O Hf O O O O Nb Be Be Nb O O O O O O O O O Nb O Be Be O Nb O O O", "tags": "0111101011101010110111000111001100110100100001010011111111011110001000012122112121212112222112111121222122111121111221221211222222122112121121211111111111111111111111", "positions_angstrom": [[6.169, 8.598, 8.623], [1.435, 10.155, 10.861], [9.4, 2.921, 10.093], [10.321, 9.913, 10.808], [8.376, 6.914, 15.033], [3.147, 6.063, 6.863], [1.496, 5.2, 11.486], [7.966, 6.501, 6.12], [5.502, 8.011, 9.91], [8.46, 0.061, 12.965], [2.101, 1.547, 16.652], [3.481, 0.656, 8.283], [8.361, 0.367, 14.553], [1.668, 5.991, 7.554], [7.416, 9.35, 12.573], [1.436, 3.488, 6.254], [3.887, 9.021, 11.562], [2.325, 9.252, 11.86], [7.749, 8.847, 8.814], [3.96, 1.221, 14.61], [4.94, 1.227, 10.303], [3.722, 6.432, 10.912], [9.06, 3.06, 6.6], [9.16, 4.525, 7.244], [2.323, 1.757, 8.471], [8.795, 2.91, 11.648], [5.23, 2.309, 14.911], [2.123, 6.506, 10.692], [2.502, 4.258, 5.241], [5.231, 5.897, 5.463], [8.756, 7.819, 9.562], [7.6, 3.915, 11.837], [0.892, 1.212, 8.992], [1.892, 6.64, 9.033], [7.358, 7.738, 12.307], [2.762, 1.191, 13.471], [6.396, 6.218, 6.607], [4.708, 7.663, 11.229], [6.425, 4.864, 7.544], [9.197, 1.808, 7.633], [8.764, 5.494, 15.722], [5.918, 7.503, 7.463], [6.14, 3.351, 6.968], [2.119, 2.193, 6.918], [5.834, 2.175, 8.037], [2.943, 2.793, 9.603], [3.899, 4.96, 5.891], [5.788, 7.31, 12.363], [10.445, 3.09, 5.66], [4.702, 3.563, 6.218], [0.401, 5.211, 14.304], [2.377, 10.142, 13.241], [9.981, 2.238, 16.015], [10.198, 3.271, 12.483], [9.874, 9.951, 12.38], [4.023, 2.495, 10.83], [4.952, 3.673, 11.289], [9.373, 0.4, 9.948], [7.493, 2.953, 6.085], [5.902, 2.834, 13.612], [8.024, 7.268, 10.906], [10.118, 8.49, 10.078], [8.471, 10.142, 17.343], [9.209, 6.753, 8.451], [0.376, 6.528, 6.633], [5.028, 0.92, 8.702], [9.843, 7.632, 15.287], [9.854, 1.72, 9.116], [5.696, 10.062, 8.202], [9.309, 6.097, 7.003], [1.32, 4.409, 7.614], [0.822, 1.488, 15.599], [7.339, 10.108, 21.941], [1.673, 4.37, 16.89], [2.085, 2.372, 23.707], [5.589, 3.744, 22.231], [5.234, 9.394, 16.505], [2.908, 4.427, 14.159], [3.841, 6.327, 23.334], [0.438, 7.504, 17.485], [2.089, 3.742, 22.234], [5.704, 7.604, 17.126], [9.088, 8.994, 22.234], [9.364, 6.159, 20.037], [5.592, 5.182, 23.757], [10.149, 9.226, 16.594], [0.068, 4.515, 19.519], [7.337, 7.582, 21.75], [0.341, 6.329, 23.334], [0.336, 7.581, 21.749], [9.089, 7.623, 23.707], [5.802, 10.155, 20.122], [2.165, 8.379, 18.508], [5.59, 10.432, 23.757], [2.411, 2.888, 18.24], [1.797, 9.309, 20.232], [9.043, 0.857, 20.111], [9.202, 8.768, 20.136], [2.086, 7.622, 23.709], [8.075, 6.887, 13.473], [2.088, 8.993, 22.235], [7.34, 6.328, 23.333], [3.834, 7.581, 21.751], [4.794, 6.241, 15.945], [0.339, 1.079, 23.332], [0.339, 10.106, 21.943], [0.578, 0.628, 19.859], [5.411, 3.044, 19.969], [4.299, 1.818, 18.001], [9.852, 4.964, 17.714], [0.335, 2.33, 21.747], [4.708, 3.476, 15.957], [1.71, 6.636, 19.56], [7.679, 10.043, 19.308], [7.305, 6.35, 19.805], [9.089, 10.432, 23.757], [3.832, 2.33, 21.748], [5.905, 3.267, 17.909], [0.34, 4.858, 21.944], [2.09, 10.431, 23.758], [3.65, 10.018, 18.602], [5.586, 2.374, 23.703], [2.133, 4.145, 20.037], [3.596, 5.756, 19.709], [2.092, 5.18, 23.759], [3.839, 1.08, 23.332], [9.086, 2.374, 23.703], [3.839, 4.857, 21.944], [5.586, 7.623, 23.705], [9.089, 3.744, 22.231], [7.204, 1.644, 18.672], [7.34, 1.08, 23.33], [3.838, 10.106, 21.944], [0.474, 2.561, 18.817], [2.086, 6.497, 15.774], [5.588, 8.994, 22.233], [4.46, 1.162, 19.969], [7.334, 2.333, 21.747], [6.938, 8.027, 18.769], [8.113, 1.41, 16.27], [9.09, 5.182, 23.757], [7.011, 5.239, 18.115], [7.34, 4.859, 21.941], [0.586, 10.035, 18.192], [0.311, 5.911, 16.287], [8.136, 2.172, 19.981], [6.162, 3.544, 12.244], [3.762, 0.002, 16.828], [7.271, 7.627, 15.923], [6.082, 1.429, 15.988], [2.521, 9.224, 16.524], [3.965, 7.31, 18.397], [3.047, 2.044, 12.133], [1.492, 2.05, 14.153], [5.495, 5.884, 20.326], [0.478, 10.437, 15.347], [1.667, 7.756, 11.674], [1.22, 4.2, 13.092], [8.919, 3.565, 20.155], [8.252, 4.726, 17.061], [10.145, 7.463, 20.293], [2.454, 1.448, 19.795], [3.373, 5.078, 15.891], [3.94, 4.505, 18.096], [7.623, 3.328, 16.753], [8.262, 1.451, 12.166]]}, "structure_after_r2SCAN": {"cell_angstrom": [10.5, 10.5, 29.0], "elements": "Si O O Si Si O O O O Si O O O Si O Si O Si O O O O Si O Si Si Si Si O O Si O O O Si Si Si Si O O O O Si O O O Si O O O O O O O O Si O O O O O O O O O Si O Si O Si O Si O O O Hf O O Hf O Hf Hf Hf O O Hf Hf O Hf O O O Hf O Hf O O O O O Hf Hf O O Hf O Hf O O O O O O Hf Hf O O Hf O O O O O Hf O Hf O O O Hf O Hf O O O Hf Hf O O Hf O O O O Nb Be Be Nb O O O O O O O O O Nb O Be Be O Nb O O O", "tags": "0111101011101010110111000111001100110100100001010011111111011110001000012122112121212112222112111121222122111121111221221211222222122112121121211111111111111111111111", "positions_angstrom": [[6.169, 8.598, 8.623], [1.42, 10.086, 10.802], [9.374, 2.925, 10.061], [10.302, 9.894, 10.782], [8.436, 6.846, 14.844], [3.147, 6.063, 6.863], [1.487, 5.103, 11.386], [7.966, 6.501, 6.12], [5.482, 7.997, 9.89], [8.414, 0.037, 12.862], [2.084, 1.416, 16.478], [3.481, 0.656, 8.283], [8.298, 0.278, 14.456], [1.668, 5.991, 7.554], [7.416, 9.312, 12.406], [1.436, 3.488, 6.254], [3.84, 8.978, 11.487], [2.285, 9.174, 11.81], [7.749, 8.847, 8.814], [3.958, 1.154, 14.476], [4.946, 1.229, 10.302], [3.705, 6.379, 10.898], [9.06, 3.06, 6.6], [9.16, 4.525, 7.244], [2.323, 1.757, 8.471], [8.76, 2.893, 11.604], [5.23, 2.24, 14.757], [2.109, 6.45, 10.669], [2.502, 4.258, 5.241], [5.231, 5.897, 5.463], [8.723, 7.792, 9.549], [7.595, 3.931, 11.792], [0.892, 1.212, 8.992], [1.892, 6.64, 9.033], [7.305, 7.698, 12.196], [2.738, 1.128, 13.36], [6.396, 6.218, 6.607], [4.672, 7.624, 11.188], [6.425, 4.864, 7.544], [9.197, 1.808, 7.633], [8.762, 5.407, 15.497], [5.918, 7.503, 7.463], [6.14, 3.351, 6.968], [2.119, 2.193, 6.918], [5.834, 2.175, 8.037], [2.954, 2.811, 9.57], [3.899, 4.96, 5.891], [5.737, 7.302, 12.344], [10.445, 3.09, 5.66], [4.702, 3.563, 6.218], [0.438, 5.123, 14.159], [2.36, 10.079, 13.174], [9.966, 2.095, 15.897], [10.172, 3.174, 12.442], [9.876, 9.994, 12.353], [4.028, 2.506, 10.787], [4.927, 3.7, 11.251], [9.373, 0.384, 9.916], [7.493, 2.953, 6.085], [5.926, 2.732, 13.467], [7.929, 7.166, 10.807], [10.058, 8.449, 10.132], [8.436, 10.05, 17.192], [9.209, 6.753, 8.451], [0.376, 6.528, 6.633], [5.028, 0.92, 8.702], [9.93, 7.517, 15.022], [9.854, 1.72, 9.116], [5.696, 10.062, 8.202], [9.309, 6.097, 7.003], [1.32, 4.409, 7.614], [0.789, 1.334, 15.456], [7.346, 9.98, 21.682], [1.675, 4.304, 16.7], [2.092, 2.244, 23.448], [5.596, 3.615, 21.973], [5.336, 9.295, 16.35], [2.918, 4.338, 14.016], [3.848, 6.199, 23.076], [0.409, 7.424, 17.265], [2.096, 3.614, 21.975], [5.784, 7.49, 16.93], [9.095, 8.866, 21.975], [9.383, 6.047, 19.817], [5.598, 5.054, 23.499], [10.04, 9.099, 16.375], [0.069, 4.398, 19.268], [7.344, 7.454, 21.491], [0.348, 6.201, 23.076], [0.343, 7.453, 21.491], [9.096, 7.495, 23.448], [5.78, 10.051, 19.902], [2.188, 8.312, 18.232], [5.597, 10.304, 23.498], [2.411, 2.79, 18.005], [1.818, 9.207, 19.974], [9.052, 0.754, 19.88], [9.242, 8.664, 19.888], [2.093, 7.494, 23.45], [8.058, 6.831, 13.314], [2.095, 8.865, 21.977], [7.347, 6.2, 23.075], [3.84, 7.453, 21.492], [4.865, 6.182, 15.692], [0.346, 0.951, 23.073], [0.346, 9.978, 21.685], [0.577, 0.502, 19.591], [5.409, 2.957, 19.742], [4.299, 1.752, 17.781], [9.831, 4.879, 17.488], [0.342, 2.202, 21.489], [4.719, 3.42, 15.776], [1.733, 6.574, 19.292], [7.667, 9.932, 19.115], [7.326, 6.231, 19.587], [9.096, 10.304, 23.499], [3.839, 2.202, 21.489], [5.88, 3.201, 17.694], [0.347, 4.73, 21.686], [2.096, 10.303, 23.499], [3.65, 9.953, 18.362], [5.593, 2.245, 23.444], [2.138, 4.058, 19.791], [3.608, 5.69, 19.482], [2.098, 5.052, 23.5], [3.846, 0.951, 23.074], [9.093, 2.245, 23.444], [3.846, 4.729, 21.685], [5.593, 7.495, 23.447], [9.096, 3.616, 21.973], [7.202, 1.544, 18.444], [7.346, 0.952, 23.072], [3.845, 9.978, 21.685], [0.473, 2.456, 18.582], [2.128, 6.446, 15.61], [5.595, 8.866, 21.974], [4.436, 1.043, 19.724], [7.341, 2.205, 21.488], [6.952, 7.934, 18.61], [8.087, 1.34, 16.169], [9.097, 5.054, 23.499], [6.983, 5.248, 17.829], [7.347, 4.731, 21.683], [0.594, 9.917, 17.918], [0.336, 5.825, 16.086], [8.146, 2.059, 19.724], [6.162, 3.535, 12.158], [3.844, -0.09, 16.573], [7.443, 7.64, 15.811], [6.048, 1.361, 15.859], [2.622, 9.144, 16.238], [4.009, 7.239, 18.171], [3.018, 2.025, 12.054], [1.464, 1.952, 14.036], [5.511, 5.773, 20.099], [0.447, 10.292, 15.172], [1.638, 7.676, 11.673], [1.237, 4.073, 12.96], [8.903, 3.463, 19.894], [8.241, 4.677, 16.829], [10.175, 7.35, 20.031], [2.439, 1.348, 19.562], [3.413, 5.047, 15.71], [3.949, 4.452, 17.861], [7.616, 3.272, 16.576], [8.188, 1.433, 12.08]]}, "run_times": ["melt and quench of 2 cells with the learned potential PET-MAD, 64 runs (166 atoms): 3,505 to 8,430 s each on 4 vCPUs (AMD EPYC).", "r²SCAN relaxation, 128 runs (166 atoms): 115 to 928 s each on 16 vCPUs (AMD EPYC, Intel Xeon).", "HSE06 single point, 4 runs (166 atoms): 408 to 660 s each on 16 vCPUs (AMD EPYC, Intel Xeon)."]}